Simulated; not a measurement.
{"formula": "Ca(OH)2", "space_group": "P-3m1", "property": "the optical frequencies, with the atoms that move in each", "method": {"name": "lattice dynamics at Γ, starting from the crystal as relaxed in revPBE+D3", "program": "our DFT code", "run_in": "revPBE+D3", "as_run": ["Our DFT code calculated the vibrations at Γ by perturbation theory in revPBE+D3, for the relaxed crystal."], "in_general": "The harmonic frequencies at the zone centre of the primitive cell are calculated in the ground state's own method and magnetic order, for a metal or an insulator. They leave out the longitudinal shift, anharmonicity and the rest of the zone, so they can't show that a crystal is stable. Against 15 or more crystals' measurements, r²SCAN's and HSE06's highest frequency was typically 2 or 3% off, more if soft. Our DFT code gives the force constants, or VASP the forces on displaced atoms, from which our own scripts take them. The scripts impose the crystal's symmetry and the acoustic sum rule, and find the modes."}, "notes": ["Our DFT code calculated the vibrations at Γ by perturbation theory in revPBE+D3, for the relaxed crystal."], "structure": {"cell": {"a": 3.602, "c": 4.726}, "sites": [["Ca", "1a", 0, 0, 0], ["O", "2d", "1/3", "2/3", 0.242], ["H", "2d", "1/3", "2/3", 0.447]], "relaxed_in": "revPBE+D3", "starting_structure": "a measured one from the Crystallography Open Database"}, "values": {"lowest_optical_vibration_at_Γ_in_cm⁻¹": 251, "highest_vibration_at_Γ_without_the_longitudinal_shift_in_cm⁻¹": 3719}, "notes_on_the_results": {"notes": ["Optical vibrations at Γ in cm⁻¹, each with the element that has the largest share of its kinetic energy: 251 (×2, 99% O), 269 (×2, 57% O), 334 (51% O), 343 (×2, 93% H), 377 (94% O), 715 (×2, 99% H), 3697 (94% H), 3719 (94% H). In a polar crystal these are the transverse frequencies.", "Each element's frequency in cm⁻¹, if one of its atoms moved in every primitive cell, all in step, with the other atoms held, as a root mean square over sites and directions: Ca 203, O 577 and H 2127. That leaves out the forces between an atom and its own copies, the nearest 3.6 Å away, so an atom that moved alone could be far faster. The root mean square of all the frequencies at Γ, with the three acoustic ones as zero, is 1397 cm⁻¹."]}, "run_times": {"this_calculation": ["Our DFT code, revPBE+D3 DFPT Γ-point phonons with their ground state (5 atoms, 240 k-points): 6 s on 4 vCPUs (Intel Xeon)."]}}